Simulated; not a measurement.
{"formula": "La2Co2O3Se2", "space_group": "I4/mmm", "property": "band gap", "method": {"name": "HSE06, without phonons or spin–orbit coupling", "program": "dft", "known_error": "In our tests on 44 magnetic insulators of 3d metals, HSE06 missed the measured gap, mostly an edge of absorption, by 0.7 eV on average, and was usually too wide."}, "notes": ["Whether the gap is direct is judged in the zone of the magnetic cell, which is 4 times as large as the crystal's primitive cell and folds its bands.", "Excitations within a partly filled d shell can absorb light far below this gap.", "The remaining notes are on the crystal's structure and ground state.", "r²SCAN can choose the wrong magnetic order, or give one to a crystal that really has none.", "r²SCAN puts the magnetic metals Cr, Fe and Co too low in energy beside many of their compounds, so this crystal's energy above the hull may be too high."], "caution": "The crystal's structure or ground state is in some doubt; see the notes after the results.", "values": {"band_gap_eV": 3.32, "gap_type": "indirect", "least_direct_gap_eV": 3.36}, "measured": ["The measured optical gap is 1.4 eV, at an unstated temperature, from a direct-gap Tauc plot, on a polycrystal, taken here to be of the form with space group I4/mmm (Gao et al., RSC Advances, 2020).", "A measured optical gap includes the effect of vibrations, which usually narrow it, by as much as 1 eV in the widest gaps. The exciton's binding lowers it too, and only some calculations include that. It can lie above a calculated one where the gap is indirect or forbidden, or where it is read from a Tauc plot, which depends on the kind of transition that is assumed.", "Measured: optical gap 1.4 eV (powder, absorption onset)."], "structure": {"cell": {"a": 4.062, "c": 18.537}, "sites": [["La", "4e", 0, 0, 0.1834], ["Co", "4c", 0, 0.5, 0], ["O", "2a", 0, 0, 0], ["O", "4d", 0, 0.5, 0.25], ["Se", "4e", 0, 0, 0.4063]], "relaxed_in": "r²SCAN", "starting_structure": "a measured one from the Crystallography Open Database"}, "ground_state": {"method": "r²SCAN", "program": "dft", "energy_above_hull_meV_per_atom": 33, "band_gap_eV": 0.93, "magnetic_order": "antiferromagnetic"}, "notes_on_the_results": {"notes": ["HSE06 was started in more than one way, since it can stay in whichever state of an open shell it begins with.", "The run that is given began from a filling of the orbitals that a search in PBEsol+U had found, with a U on the d or f orbitals in its semilocal first stage alone.", "It ends 23 meV per atom below the state that HSE06 reaches from r²SCAN's moments alone, on the same structure.", "The remaining notes are on the crystal's structure and ground state.", "In its magnetic order, a distortion shifts atoms by up to 0.02 Å, which is averaged out in the structure that is given."]}, "run_times": {"this_property": ["HSE06 single point with band energies (36 atoms, 12 k-points, bands at 5 k-points, spin-polarised): 1.9 min on 32 vCPUs (AMD EPYC).", "PBEsol+U single point (36 atoms, 9 k-points, spin-polarised): 19 s on 4 vCPUs (Intel Xeon).", "PBEsol+U single point (36 atoms, 9 k-points, spin-polarised): 18 s on 16 vCPUs (Intel Xeon).", "PBEsol+U search for the lowest filling of the orbitals (36 atoms, 9 k-points, spin-polarised, light settings): 2.7 min on 16 vCPUs (Intel Xeon).", "HSE06 single point with band energies (36 atoms, 12 k-points, bands at 5 k-points, spin-polarised): 27 min on 32 vCPUs (Intel Xeon).", "Together these used 16 vCPU-hours."]}}